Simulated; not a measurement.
{"formula": "Cd2BeO3", "space_group": "Cmc2_1", "property": "Seebeck coefficient against doping and temperature", "of": {"carriers": "holes"}, "method": {"name": "Boltzmann equation at a constant relaxation time, on r²SCAN's bands with spin–orbit coupling", "program": "The DFT code and BoltzTraP2 26.3.1", "known_error": "In our only tests with gaps over 1 eV in r²SCAN, on three oxides and TiCoSb, whose gaps reach 2.2 eV, it fell short of all 14 measured coefficients, typically by a third."}, "notes": ["BoltzTraP2 interpolated the bands from 320 k-points that symmetry leaves distinct, and misses further points near the edges by about 1 meV.", "Each mass is that of one parabolic band with as many holes and the same conductivity or Seebeck coefficient.", "The values without an axis are for grains of all orientations side by side.", "While one sign of carrier conducts, the coefficient depends on how the relaxation time changes with energy, and not on its length. The second set of values has scattering in proportion to the density of states, which in doped crystals missed measurements by more, nearly always falling short, and sometimes had the wrong sign.", "Doping only moves the Fermi level in the static crystal's bands, which is crude at 10²¹ per cm³. Phonon drag and polarons are left out, and whether the crystal can be so doped or so heated isn't calculated.", "The remaining notes are on the crystal's structure and ground state.", "The gap of an oxide of Zn, Cd, In or tetravalent Sn in r²SCAN is often half the real one."], "caution": "Some of these results are doubtful; see the notes after them.", "structure": {"cell": {"a": 10.066, "b": 5.78, "c": 4.972}, "sites": [["Cd", "8b", 0.1554, 0.186, 0], ["Be", "4a", 0, 0.3484, 0.4795], ["O", "4a", 0, 0.4127, 0.1562], ["O", "8b", 0.1367, 0.1936, 0.5453]], "relaxed_in": "r²SCAN", "starting_structure": "a calculated one from the Alexandria database"}, "values": {"net_doping_per_cm3": [1e+18, 1e+19, 1e+20, 1e+21], "seebeck_coefficient_microvolt_per_K": {"300 K": [678, 480, 287, 118], "600 K": [762, 564, 366, 174], "900 K": [747, 604, 407, 211]}, "seebeck_coefficient_with_scattering_by_density_of_states_microvolt_per_K": {"300 K": [609, 411, 222, 92], "600 K": [715, 517, 321, 142], "900 K": [-309, 531, 364, 172]}, "seebeck_coefficient_by_axis_microvolt_per_K": {"a": {"300 K": [644, 446, 253, 94], "600 K": [753, 556, 360, 186], "900 K": [535, 641, 448, 266]}, "b": {"300 K": [687, 489, 295, 121], "600 K": [766, 568, 370, 176], "900 K": [726, 603, 406, 208]}, "c": {"300 K": [679, 481, 287, 118], "600 K": [761, 563, 365, 173], "900 K": [776, 602, 404, 207]}}, "conductivity_over_relaxation_time_1e18_per_ohm_m_s": {"300 K": [0.018, 0.18, 1.8, 17], "600 K": [0.016, 0.16, 1.6, 16], "900 K": [0.015, 0.14, 1.4, 14]}, "conductivity_over_relaxation_time_by_axis_1e18_per_ohm_m_s": {"a": {"300 K": [0.0036, 0.035, 0.34, 2.5], "600 K": [0.0026, 0.026, 0.26, 2.3], "900 K": [0.003, 0.025, 0.25, 2.4]}, "b": {"300 K": [0.013, 0.13, 1.3, 13], "600 K": [0.013, 0.13, 1.3, 12], "900 K": [0.012, 0.11, 1.1, 11]}, "c": {"300 K": [0.037, 0.37, 3.7, 35], "600 K": [0.034, 0.34, 3.4, 33], "900 K": [0.03, 0.3, 3.0, 28]}}, "undoped_seebeck_coefficient_microvolt_per_K": {"900 K": -460}, "undoped_seebeck_coefficient_with_scattering_by_density_of_states_microvolt_per_K": {"900 K": -632}, "undoped_seebeck_coefficient_by_axis_microvolt_per_K": {"a": {"900 K": -650}, "b": {"900 K": -517}, "c": {"900 K": -228}}, "undoped_conductivity_over_relaxation_time_1e18_per_ohm_m_s": {"900 K": 0.0078}, "undoped_conductivity_over_relaxation_time_by_axis_1e18_per_ohm_m_s": {"a": {"900 K": 0.0074}, "b": {"900 K": 0.0079}, "c": {"900 K": 0.008}}, "undoped_carriers_of_each_sign_per_cm3": {"900 K": 7.3e+16}, "fermi_level_below_the_valence_band_top_eV": {"300 K": [-0.14, -0.08, -0.01, 0.08], "600 K": [-0.33, -0.21, -0.09, 0.05], "900 K": [-0.55, -0.37, -0.19, 0.01]}, "conductivity_mass_in_electron_masses": {"300 K": [1.6, 1.6, 1.6, 1.7], "600 K": [1.7, 1.7, 1.7, 1.8], "900 K": [1.9, 1.9, 2.0, 2.0]}, "seebeck_mass_in_electron_masses": {"300 K": [4.2, 4.2, 4.3, 4.4], "600 K": [4.0, 4.0, 4.0, 3.8], "900 K": [3.7, 3.7, 3.7, 3.5]}, "highest_power_factor_over_relaxation_time_1e10_W_per_m_K2_s": {"300 K": 24, "600 K": 48, "900 K": 61}, "doping_at_that_power_factor_per_cm3": {"300 K": 7e+20, "600 K": 1e+21, "900 K": 1e+21}, "seebeck_coefficient_at_that_power_factor_microvolt_per_K": {"300 K": 141, "600 K": 174, "900 K": 211}, "gap_of_these_bands_eV": 1.18}, "ground_state": {"method": "r²SCAN", "program": "dft", "energy_above_hull_meV_per_atom": 82, "magnetic_order": "none"}, "notes_on_the_results": {"notes": ["The undoped crystal's own electrons and holes change the coefficient by 10 μV/K or more up to 10¹⁸ per cm³ at 900 K, and the second set's often at heavier doping and lower temperature too. Those values hang on the gap, and on giving electrons and holes the same relaxation time. r²SCAN usually makes a gap too narrow. HSE06 gives these bands a gap of 2.15 eV.", "The bands have a gap of 1.18 eV, against a gap of 1.18 eV without spin–orbit coupling.", "Within 0.3 eV of their top, the valence bands have maxima at the zone-boundary point k = (0, 0, 0.5) (one valley, shared by 2 bands) and at Γ (one valley, 0.25 eV lower). Here k is in the reciprocal axes of the conventional cell. Valleys with a barrier of under 15 meV between them count as one.", "The undoped values hang on the gap, and the coefficient above all on the assumption that electrons and holes have the same relaxation time. At 900 K they hold only for a perfect crystal, since a real one's defects can outnumber so few carriers. At 300 and 600 K the gap is too wide for the sums to give them.", "The highest power factor is sought among the dopings of 10¹⁷ to 10²¹ per cm³ that give the coefficient the carriers' own sign, and leave the Fermi level within 0.5 eV of the gap. At 600 and 900 K it is still rising at one of those limits."]}, "run_times": {"this_property": ["r²SCAN+SOC single point with band energies, 3 runs (12 atoms, 72 k-points): from 14 s (bands at 58 k-points) to 28 s (bands at 136 k-points) on 16 vCPUs (AMD EPYC), summing to 69 s.", "BoltzTraP2, band interpolation and Boltzmann transport (12 atoms, 14 bands, 320 irreducible k-points): 10 s on 4 vCPUs (AMD EPYC).", "BoltzTraP2, band interpolation and search for valleys (12 atoms, 14 bands, 320 irreducible k-points): 5 s on 4 vCPUs (AMD EPYC).", "Together these used 19 vCPU-minutes."]}}